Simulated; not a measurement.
{"formula": "Ru2Ge3", "space_group": "Pbcn", "property": "electric field gradients and quadrupole couplings", "method": {"name": "r²SCAN", "program": "dft", "known_error": "In our tests on 74 crystals, 83 quadrupole couplings of various elements lay typically 10% from the measured ones, and within 25% four times in five, though small ones can be far off."}, "notes": ["The gradients are for atoms at rest. Vzz is the tensor's principal value of largest size. A coupling is the size of eQVzz/h, for the isotope's tabulated quadrupole moment Q (Stone, IAEA, INDC(NDS)-0833, 2021). A site's number counts its element's sites in the structure's order.", "The remaining notes are on the crystal's structure and ground state.", "In an intermetallic compound, boride, carbide or silicide of a transition metal, the gap in r²SCAN can be too wide as well as too narrow."], "caution": "Some of these results are doubtful; see the notes after them.", "structure": {"cell": {"a": 11.462, "b": 9.248, "c": 5.726}, "sites": [["Ru", "4c", 0, 0.0434, 0.25], ["Ru", "4c", 0, 0.5741, 0.25], ["Ru", "8d", 0.2462, 0.1877, 0.2414], ["Ge", "8d", 0.074, 0.2158, 0.9591], ["Ge", "8d", 0.1344, 0.3989, 0.4025], ["Ge", "8d", 0.1749, 0.0666, 0.5878]], "relaxed_in": "r²SCAN", "starting_structure": "a calculated one from the Materials Project"}, "values": {"sites": {"Ru1": {"Vzz_1e21_V_per_m2": 4.88, "asymmetry": 0.65, "isotope": "101Ru", "quadrupole_coupling_size_MHz": 54.3, "highest_NQR_line_MHz": 15.2}, "Ru2": {"Vzz_1e21_V_per_m2": -6.86, "asymmetry": 0.8, "isotope": "101Ru", "quadrupole_coupling_size_MHz": 76.3, "highest_NQR_line_MHz": 20.9}, "Ru3": {"Vzz_1e21_V_per_m2": 2.3, "asymmetry": 0.56, "isotope": "101Ru", "quadrupole_coupling_size_MHz": 25.6, "highest_NQR_line_MHz": 7.27}, "Ge1": {"Vzz_1e21_V_per_m2": -15.3, "asymmetry": 0.88, "Vzz_axis": "at 27° to its shortest bond (to Ru)", "isotope": "73Ge", "quadrupole_coupling_size_MHz": 72.6, "highest_NQR_line_MHz": 11.3}, "Ge2": {"Vzz_1e21_V_per_m2": 19.5, "asymmetry": 0.76, "Vzz_axis": "at 88° to its shortest bond (to Ru)", "isotope": "73Ge", "quadrupole_coupling_size_MHz": 92.3, "highest_NQR_line_MHz": 14.6}, "Ge3": {"Vzz_1e21_V_per_m2": -14.4, "asymmetry": 0.13, "Vzz_axis": "at 22° to its shortest bond (to Ru)", "isotope": "73Ge", "quadrupole_coupling_size_MHz": 68.3, "highest_NQR_line_MHz": 11.4}}}, "ground_state": {"method": "r²SCAN", "program": "dft", "energy_above_hull_meV_per_atom": 0, "magnetic_order": "none"}, "notes_on_the_results": {"notes": ["By Löwdin's projections, Ge1's p orbital along the axis of Vzz holds 1.01 electrons, and the two across it 0.80 each on average; Ge2's p orbital along the axis of Vzz holds 0.70 electrons, and the two across it 0.94 each on average; Ge3's p orbital along the axis of Vzz holds 0.98 electrons, and the two across it 0.81 each on average. These counts move charge from anions to cations, so they compare only between sites with like neighbours, and to about 0.03 electron. In our tests such counts followed large changes of a gradient, but not always those of about 10%.", "Where the asymmetry is near 1, Vzz's sign and axis say little."]}, "run_times": {"this_property": ["r²SCAN single point with electric field gradients (40 atoms, 72 k-points): 27 s on 16 vCPUs (AMD EPYC).", "r²SCAN single point (40 atoms, 72 k-points): 39 s on 16 vCPUs (AMD EPYC).", "Together these used 18 vCPU-minutes."]}}